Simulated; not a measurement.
{"formula": "AgCuZnSnTe4", "space_group": "I-4", "property": "point defect", "of": {"defect": "Al on Sn's site"}, "method": {"name": "HSE06 supercell at one k-point, with the atoms held where r²SCAN+rVV10 left them after a search in PBEsol, and corrected for its size", "program": "VASP 6.6.1, with our DFT code for the band gap and the permittivities, and pydefect 0.10.1 for the correction", "known_error": "Only two deep acceptors' levels were checked, which were 0.06 and 0.13 eV deeper than measured; those tests had no host whose gap r²SCAN closes."}, "notes": ["Charges from +1 to −1 were calculated, in a supercell of 48 atoms whose images lie 11.6 Å apart. There, at one mean-value k-point, away from Γ, VASP relaxed eight defect structures with PBEsol, and then, with r²SCAN+rVV10, the best at each charge that the defect held. A relaxation stops, often at its first step in the second functional, once it is predicted to gain under 4 meV more in the first or 8 meV in the second, and that gain is counted. One that runs out of steps may have up to 50 meV left. The size correction (after Kumagai and Oba) uses a static permittivity of 10.8 to 11.4 by axis, from our DFT code's perturbation theory with r²SCAN. That functional gives this crystal next to no gap, so the permittivity is a rough one, from a coarse k-mesh that avoids the points of high symmetry, and with the response to a field in HSE06.", "A shallow level's depth isn't the hybrid's own, since the model takes its mass and permittivity from the study in r²SCAN.", "The remaining notes are on the crystal's structure and ground state.", "r²SCAN+rVV10 puts Cu's and Ag's filled d levels too high, so such a compound's gap is typically 0.6 to 1.1 eV too narrow, and can close."], "caution": "Some of these results are doubtful; see the notes after them.", "values": {"host_band_gap_eV": 0.44, "stable_charges": [0, -1], "transition_levels": [{"charges": "0/-1", "above_valence_band_eV": 0.06, "below_conduction_band_eV": 0.38, "kind": "shallow acceptor"}]}, "structure": {"cell": {"a": 6.198, "c": 12.423}, "sites": [["Ag", "2a", 0, 0, 0], ["Cu", "2b", 0, 0, 0.5], ["Zn", "2c", 0, 0.5, 0.25], ["Sn", "2d", 0, 0.5, 0.75], ["Te", "8g", 0.2263, 0.2468, 0.3807]], "relaxed_in": "r²SCAN+rVV10", "starting_structure": "a calculated one from the Open Quantum Materials Database"}, "ground_state": {"method": "r²SCAN+rVV10", "program": "our DFT code", "energy_above_hull_meV_per_atom": 26, "magnetic_order": "none"}, "notes_on_the_results": {"notes": ["VASP then ran HSE06 on two of the defect's structures and on the perfect cell, with the atoms held. Those are the states that were stable in r²SCAN or might become so, and the hybrid hasn't tested any other charge. The valence-band top is the perfect cell's highest level, moved by r²SCAN's step from its k-point to the true top, and the gap of 0.4 eV is HSE06's by our DFT code. Spin–orbit coupling is left out, and may narrow that gap by up to a few tenths of an eV.", "As the Fermi level rises through the gap, the defect's charge goes from 0 to −1. (0/−1) is shallow: no deeper state of its hole was found, and a hydrogen-like model with a calculated band mass of 0.54 free-electron masses binds it by roughly 0.059 eV. No positive state was found to be stable in the gap.", "Counting from the valence-band top, the study from r²SCAN+rVV10's energies, in the same gap, has (0/−1) shallow, about 0.059 eV from the valence-band top by a hydrogen-like model.", "At a charge of −1, it has 4 Te at 2.64 Å, where Sn had 4 Te at 2.80 Å.", "With so narrow a gap in r²SCAN the bands are far from parabolic, so the band mass is rough, and so is a shallow level's depth. Only the nearest neighbours are listed, so longer bonds may be left out.", "In r²SCAN+rVV10 the crystal's bands meet or nearly do, so its step to the valence-band top is rough."]}, "run_times": {"this_property": ["Our DFT code, r²SCAN single point, 2 runs (8 atoms): 9 s (36 k-points) and 49 s (432 k-points) on 4 vCPUs (Intel Xeon).", "Our DFT code, r²SCAN single point with band energies, 3 runs (8 atoms): from 30 s (75 k-points, bands at 4 k-points) to 54 s (200 k-points, bands at 143 k-points) on 4 vCPUs, summing to 1.9 min.", "Our DFT code, r²SCAN single point with band energies (8 atoms, 200 k-points, bands at 476 k-points): 4 s on one H100 GPU.", "Our DFT code, HSE06 single point with band energies, 2 runs (8 atoms, 75 k-points): 65 s (bands at 3 k-points) and 1.9 min (bands at 2 k-points) on 16 vCPUs (AMD EPYC).", "Our DFT code, HSE06 single point (8 atoms, 75 k-points): 60 s on 16 vCPUs (Intel Xeon 6975P-C).", "Our DFT code, r²SCAN DFPT permittivity and Born charges with their ground state, stopped by an error (8 atoms, 32 k-points): 14 s on 16 vCPUs (AMD EPYC).", "Our DFT code, HSE06 DFPT permittivity and Born charges with their ground state (8 atoms, 32 k-points): 26 min on 16 vCPUs (Intel Xeon 6975P-C).", "Our DFT code, r²SCAN DFPT Γ-point phonons with their ground state (8 atoms, 32 k-points): 63 min on 4 vCPUs (Intel Xeon 6975P-C).", "pydefect, finite-size charge corrections, 8 runs: 2 to 3 s each on 4 vCPUs, summing to 21 s.", "Its runs, timed or not, include those on the perfect crystal, and the semilocal search for the defect's structures."]}}